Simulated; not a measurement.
{"formula": "EuPd3Al2", "space_group": "P6/mmm", "property": "plasma frequency and Fermi velocity", "method": {"name": "r²SCAN", "program": "The DFT code and BoltzTraP2 26.3.1", "known_error": "In our tests on 28 metals, its plasma frequencies missed the measured ones by 13% in the median and were mostly too high, most of all in the magnets Fe and FeSn, at 1.7 and 2.6 times the measured."}, "notes": ["BoltzTraP2 interpolated the bands from 952 irreducible k-points. The sums over the Fermi surface are at 300 K, without spin–orbit coupling. The plasma frequency is Drude's, unscreened. All electrons are taken to have one mean free path λ, which isn't calculated. Correlations that make electrons heavier are left out.", "These are the figures of the magnetic order that is given, and can change much with that order.", "The remaining notes are on the crystal's structure and ground state.", "r²SCAN puts Eu's filled 4f levels too high, which narrows the gap of a compound of divalent Eu or closes it, and its volume can be 5% too small.", "r²SCAN can choose the wrong magnetic order in a metal."], "structure": {"cell": {"a": 5.642, "c": 3.935}, "sites": [["Eu", "1a", 0, 0, 0], ["Pd", "3g", 0.5, 0, 0.5], ["Al", "2c", "1/3", "2/3", 0]], "relaxed_in": "r²SCAN", "starting_structure": "a calculated one from the Open Quantum Materials Database"}, "values": {"plasma_frequency_eV": 4.55, "rms_fermi_velocity_1e5_m_per_s": 5.67, "resistivity_times_mean_free_path_1e-16_ohm_m2": 16.9, "lowest_plasma_frequency_eV": 2.53, "highest_plasma_frequency_eV": 7.03, "resistivity_times_mean_free_path_along_best_axis_1e-16_ohm_m2": 8.52, "resistivity_times_mean_free_path_along_worst_axis_1e-16_ohm_m2": 33.4, "spin_polarisation_of_current_percent": -23}, "ground_state": {"method": "r²SCAN", "program": "dft", "energy_above_hull_meV_per_atom": 0, "magnetic_order": "ferromagnetic"}, "notes_on_the_results": {"notes": ["The plasma frequency is 2.53 eV in the ab plane and 7.03 along c, with a root mean square of 4.55.", "The resistivity times λ is 33.4 × 10⁻¹⁶ Ω m² in the ab plane and 8.52 along c, with a harmonic mean of 16.9.", "The mean plasma frequency is 2.83 eV for the majority spin and 3.57 eV for the minority spin, which add in squares. In these sums the two spins have 0.35 and 0.10 states per eV and atom, with root-mean-square velocities of 3.98 and 9.55 × 10⁵ m/s. With one relaxation time, the current's spin polarisation is 23%, in favour of the minority spin."]}, "run_times": {"this_property": ["r²SCAN single point with band energies, 8 runs (6 atoms, 1,400 k-points, spin-polarised): from 7 s (bands at 70 k-points) to 12 s (bands at 320 k-points) on 16 vCPUs (AMD EPYC), summing to 74 s.", "BoltzTraP2, band interpolation and Boltzmann transport, 4 runs (6 atoms): from 29 s (17 bands, 360 irreducible k-points) to 35 s (16 bands, 952 irreducible k-points) on 4 vCPUs (AMD EPYC), summing to 2.2 min.", "Together these used 28 vCPU-minutes."]}}